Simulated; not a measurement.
{"formula": "Ni2PtS6", "space_group": "C2/m", "property": "surface energy and band edges", "of": {"face": "(2 0 -1)", "termination": "3 S, with Ni2Pt at 1.20 Å beneath it as cut"}, "method": {"name": "r²SCAN+rVV10 on a slab, with HSE06 for the band edges that are marked so", "program": "dft", "known_error": "In our tests on ten faces, ionisation energies were on average 0.4 eV off in HSE06 and 0.8 in r²SCAN, and up to 1.1 and 1.7 too low (MgO), and seven faces' affinities 0.3 and 0.4 eV off on average, and up to 0.9 and 1.2; the surface energy is untested."}, "notes": ["Layers, chains or molecules can stay where the learned potential left them, with forces under the limit, so the outer atoms' moves are unsure.", "The cut breaks no bond between nearest neighbours.", "The slab is bare and stoichiometric. A learned potential (PET-OMat) chose its cut and starting positions, from which r²SCAN+rVV10 relaxed it, with its middle held. A reconstruction may have been missed.", "The values leave out spin–orbit coupling."], "caution": "The crystal's structure or ground state is in some doubt; see the notes after the results.", "values": {"surface_energy_J_per_m2": 0.18, "cleavage_energy_meV_per_A2": 22.4, "ionisation_energy_eV": 5.76, "electron_affinity_eV": 5.62, "ionisation_energy_hse06_eV": 5.91, "electron_affinity_hse06_eV": 5.34, "gap_at_face_eV": 0.13, "tensile_surface_stress_averaged_over_directions_N_per_m": 0.1, "outer_atoms_move_out_from_slab_middle_A": {"S": 0.02}}, "structure": {"cell": {"a": 11.087, "b": 3.383, "c": 9.53, "beta": 114.74}, "sites": [["Ni", "4i", 0.3306, 0, 0.662], ["Pt", "2a", 0, 0, 0], ["S", "4i", 0.019, 0, 0.2577], ["S", "4i", 0.3168, 0, 0.421], ["S", "4i", 0.3366, 0, 0.903]], "relaxed_in": "r²SCAN+rVV10", "starting_structure": "a calculated one from the Alexandria database", "slab": {"atoms": 36, "thickness_A": 21.8, "surface_cell": {"a": 3.38, "b": 8.95, "gamma": 79.1}}}, "ground_state": {"method": "r²SCAN+rVV10", "program": "dft", "energy_above_hull_meV_per_atom": 97, "magnetic_order": "none"}, "notes_on_the_results": {"notes": ["The remaining notes are on the crystal's structure and ground state.", "In r²SCAN+rVV10, a gap as narrow as this crystal's is often half the real one, or less."]}, "run_times": {"this_property": ["The learned potential PET-OMat, first guess at the structure, which DFT may not use (9 atoms): 9 s on 4 vCPUs (Intel Xeon).", "The learned potential PET-OMat, screening and relaxations of candidate slabs (at most 128 atoms, 16 faces): 4.7 min on 16 vCPUs (AMD EPYC).", "r²SCAN+rVV10 relaxation in a fixed cell, 2 runs (21 k-points, cell with vacuum): 17 s (36 atoms, 2 steps) and 31 s (27 atoms, 4 steps) on 16 vCPUs.", "r²SCAN+rVV10 single point, 2 runs (36 k-points, cell with vacuum): 24 s (27 atoms) and 28 s (36 atoms) on 16 vCPUs.", "r²SCAN+rVV10 single point, 2 runs: 18 s (9 atoms, 252 k-points) and 23 s (27 atoms, 10 k-points, cell with vacuum) on 4 vCPUs (Intel Xeon).", "r²SCAN+rVV10 single point with band energies (36 atoms, 36 k-points, bands at 31 k-points, cell with vacuum): 31 s on 16 vCPUs (AMD EPYC).", "r²SCAN+rVV10 single point with band energies, 2 runs (9 atoms, bands at 1 k-point): 10 s (120 k-points) and 11 s (135 k-points) on 4 vCPUs (Intel Xeon).", "HSE06 single point with band energies (9 atoms, 120 k-points, bands at 7 k-points): 22 s on 16 vCPUs (AMD EPYC).", "HSE06 single point (9 atoms, 120 k-points): 74 s on 16 vCPUs (AMD EPYC).", "HSE06 single point with band energies, 2 runs (9 atoms, 120 k-points): 29 s (bands at 10 k-points) and 30 s (bands at 9 k-points) on 16 vCPUs (AMD EPYC).", "HSE06 single point (27 atoms, 10 k-points, cell with vacuum): 26 s on 16 vCPUs (AMD EPYC).", "Together these used 2.7 vCPU-hours."]}}